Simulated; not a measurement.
{"formula": "BaFeC", "space_group": "P4/nmm", "property": "optical response and colour of a metal", "method": {"name": "r²SCAN+rVV10", "program": "dft", "known_error": "In our tests on 21 metals, its reflectance near 633 nm missed the measured one by 4 percentage points in the median, but by 19 to 28 in copper, TiN and AuAl₂, and in an earlier test by 38 in VN."}, "notes": ["The spectrum is that of independent particles, without local fields or spin–orbit coupling. The free electrons' damping isn't calculated, but taken as 0.1 eV. The transitions between bands are smeared by 0.1 eV, and their lifetimes, which would smooth peaks and dips, are left out.", "A reflectance is a flat surface's at normal incidence, and the colour is that of its mirror reflection in daylight. They and ε are means over polarisations. The film is free-standing and has that mean ε, and the sunlight is AM1.5G. The sphere is far smaller than the wavelength, and a value for a range is a mean over photon energy.", "These are the figures of the magnetic order that is given, and can change much with that order. The plasma energy and colour can be far off if the moments are false. Local fields would change ε most for light polarised perpendicular to its layers.", "The lowest plasmon is taken as the first energy at which ε₁ rises through zero with an ε₂ under 2, or under 5 if that zero is sharp. The strongest peak of energy loss can lie far higher. Over 8 eV ε₁ often grazes zero, so the plasmon can be many eV wide, and another zero could have counted. Its energy hasn't been tested against measurement.", "The remaining notes are on the crystal's structure and ground state.", "r²SCAN puts the magnetic metals Cr, Fe and Co too low in energy beside many of their compounds, so one that has been made can seem unstable, most of all where that element is among its competing phases.", "r²SCAN+rVV10 can give a metal moments that are too large, or that the real one lacks, and can choose the wrong order."], "structure": {"origin_choice": 2, "cell": {"a": 3.571, "c": 9.58}, "sites": [["Ba", "2c", 0.25, 0.25, 0.2796], ["Fe", "2a", 0.75, 0.25, 0], ["C", "2c", 0.25, 0.25, 0.9172]], "relaxed_in": "r²SCAN+rVV10", "starting_structure": "a calculated one from the Alexandria database"}, "values": {"unscreened_plasma_energy_of_free_electrons_eV": 2.12, "least_unscreened_plasma_energy_over_polarisations_eV": 1.42, "polarisation_of_plasmon_and_onset": "across c", "lowest_plasmon_eV": 9.79, "interband_onset_eV": null, "reflectance_percent": {"450 nm": 32, "550 nm": 46, "633 nm": 48, "650 nm": 47}, "permittivity_at_633_nm": {"ε1": 0.68, "ε2": 14}, "interband_ε2": {"0.5 eV": 39, "0.75 eV": 27, "1 eV": 17, "1.25 eV": 13, "1.5 eV": 13, "2 eV": 14, "3 eV": 5.9, "5 eV": 6.2}, "colour_CIELAB": {"L*": 73, "a*": -1, "b*": 15, "C*": 15}, "sunlight_absorbed_by_an_opaque_piece_percent": 56, "daylight_through_a_10_nm_film_percent": 40, "width_of_hyperbolic_range_eV": 0.0, "absorption_of_a_small_sphere_in_water_um2_per_um3": {"400 to 700 nm": 25, "700 to 1350 nm": 8.3}, "mean_interband_ε2_from_800_to_2500_nm": 20}, "ground_state": {"method": "r²SCAN+rVV10", "program": "dft", "energy_above_hull_meV_per_atom": 177, "magnetic_order": "antiferromagnetic"}, "notes_on_the_results": {"notes": ["The free electrons' plasma energy is 2.12 eV (2.4 across c and 1.4 along c). The plasmon is given for light polarised across c, where the crystal conducts best. That polarisation's ε₁ first rises through zero at 1.15 eV, but with an ε₂ of 15 that is too damped to count as a plasmon. The lowest zero that is sharp, or has little loss, is the plasmon at 9.79 eV.", "Up to 8 eV, the mean ε₂ of the transitions between bands has a local peak of 7.4 at 4.6 eV. For light polarised across c, the ε₂ of the transitions between bands is already over 1 at 0.3 eV, the lowest energy that is looked at, so no onset is given. A clear window, in which it stays under 1 just above the plasmon, is looked for only where the plasmon lies under 5 eV.", "At 633 nm, by axis, ε is −2.3 + 16i across c and 6.7 + 10i along c. Depending on the polarisation, it reflects 53% across c and 36% along c, a contrast of 17 points.", "Between 0.5 and 5 eV, a small sphere of it in water absorbs with its most prominent peak at 3.18 eV, where its cross-section for each volume is 35 μm² per μm³ and ε is 0.97 + 5.9i for the polarisation that absorbs most. By 5 eV that cross-section has risen further, to 56. The sphere's plasmon needs ε₁ near −3.5 and a small ε₂.", "From 1.84 eV to 2.72 eV, ε₁ is negative for one polarisation and positive for another, and that is the widest of several such stretches. But to count as hyperbolic it has to be larger in size than ε₂ in both, and no such range is 0.05 eV wide. Within that stretch it comes nearest at 2.10 eV, where ε is −3.6 + 13i across c and 3.4 + 12i along c."]}, "run_times": {"this_property": ["r²SCAN+rVV10 single point with independent-particle optics (6 atoms, 784 k-points, 56 empty bands, k·p interpolation between the k-points, spin-polarised): 20 min on 4 vCPUs (AMD EPYC)."]}}